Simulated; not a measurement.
{"property": "adsorption energy", "adsorbate": "H2S", "adsorbate_name": "hydrogen sulfide", "adsorbate_formula": "H2S", "surface": "TiN(111), with a full layer of NH in the places of the next N", "series": ["Adsorption of the hydrides of Si, P, S and Cl on TiN(111), with a full layer of NH in the places of the next N, changing the element", "Adsorption of the hydrides of group 16 on TiN(111), with a full layer of NH in the places of the next N, changing the element", "Adsorption of H2S and the thiols, RSH, on TiN(111), with a full layer of NH in the places of the next N, changing the group R", "Adsorption of H2S on NHx-ended nitrides, changing the nitride", "Adsorption of H2S on TiN(111), changing how the surface is ended"], "definition": "The energy of the slab with one adsorbate, less those of the relaxed clean slab and the free adsorbate, so that a negative one means binding. It has no zero-point, thermal or spin–orbit term.", "method": "Plane-wave PAW DFT, with a dipole correction and Gaussian smearing of 0.2 eV, extrapolated to none. r²SCAN+rVV10 relaxed the slabs at a cutoff of 570 eV with a shifted 2×2 mesh, and their energies are single points with a shifted 3×3 mesh. rev-vdW-DF2 and vdW-DF2 each relaxed the lowest structure and its references again, with no search of its own (so a looser form may be lower in it) and with the slab scaled to its own lattice, at 510 eV (570 for vdW-DF2). The free adsorbate is in a box, at Γ with 0.01 eV of smearing. The DFT code's cutoffs are the middle of a smooth edge, and its single points have its search for lower electronic states. The slab's runs have no spin.", "slab": "The slab was cut from the bulk crystal, with 7 atomic layers, of which 4 are Ti. The lowest 3 are held at the bulk's places. A held layer of O covers its back. Its cell has 48 Ti, 48 N, 12 H and 12 O, and one adsorbate on one side, which is 1.08 per nm².", "search": "The learned potential PET-MAD with D3 and another learned potential proposed poses from 208 starts and 48 further moves. DFT took a few steps in 10 trials, and went on to relax 4. The search was for the whole molecule, and didn't look for its reactions, whose products may lie much lower. Starts were put in contact, so a barrier may lie between the gas and a structure here.", "known_errors": "This sort of face wasn't checked against measurements. On others r²SCAN+rVV10 mostly bound small adsorbates too strongly, with mean errors of 23% for atoms, radicals and CO on bare metals, 31% for other molecules there and 41% on bare conducting compounds. Against the RPA on its own structures, on Cu, Ru, Mo and TiN, r²SCAN+rVV10 bound molecules more strongly by 0.42 eV on average (44%, in 38 cases), and atoms and radicals by 0.45 eV (12%, in 17). rev-vdW-DF2 did so by 21% and 13%. In 70 random cases, two searches that were at least as thorough as this one differed by over 0.05 eV in five (by up to 1.2 eV, or about 50%), and in a sixth only one of them found a minimum with the molecule whole. So a lower structure is missed in a few per cent or more. In 25 cases, 1.3 to 2 times the area moved the energy by 0.02 eV on average (1%), and 0.19 at most. On ten metallic faces two more held layers moved CO's and O's energies by 0.06 eV on average (2%), and by 0.13 at most.", "notes": ["The full, ordered layer is an idealised ending."], "adsorption_energy_eV": {"r²SCAN+rVV10": -0.26, "rev-vdW-DF2": -0.22, "vdW-DF2": -0.21}, "agreement": "The 3 functionals agree on the sign. They span 0.05 eV, or 19% of r²SCAN+rVV10's value.", "in_r²SCAN+rVV10": {"geometry": {"about": "A bond here is a distance within 0.4 Å of the sum of two covalent radii, or 0.3 Å with H.", "binding": "No atom of it is within bonding distance of the surface, and it has no ordinary hydrogen bond.", "pair_that_comes_nearest_to_a_bond_ang": {"adsorbate H to surface H": 2.05}, "height_of_its_lowest_S_over_the_outermost_N_ang": 3.21, "its_most_changed_bonds_free_and_adsorbed_ang": {"S–H": [[1.341, 1.351], [1.341, 1.343]]}, "largest_move_in_the_slab_but_for_H_ang": {"Ti": 0.02}, "shortest_distance_to_its_periodic_images_ang": 8.85}, "parts_of_the_energy_eV": {"straining_the_slab": 0.03, "straining_the_adsorbate": 0.0, "joining_the_two_in_those_shapes": -0.29}, "rVV10's_term_within_the_whole_eV": -0.14, "bader_charges_e": {"net_on_the_adsorbate's_atoms": -0.01}, "dipole_of_the_free_adsorbate_debye": 1.01, "work_function_clean_and_covered_eV": [2.49, 2.95], "vibrations": {"about": "Harmonic and unscaled. The slab is fixed. Modes against the surface are rough, and those under 100 cm⁻¹ aren't listed.", "free_per_cm": [2717, 2702, 1202], "adsorbed_per_cm": [2691, 2594, 1193, 346, 196, 117], "change_of_zero_point_energy_on_adsorption_eV": 0.04}, "structure": {"about": "In Å, from the slab's nearest atom, with z along the outward normal.", "cell_ang": [[10.347, 0.0, 0.0], [-5.174, 8.961, 0.0], [0.0, 0.0, 27.0]], "adsorbate": ["S -1.05 -1.81 2.21", "H -1.71 -2.96 2.00", "H -0.92 -1.60 0.88"], "nearest_atoms_of_the_slab": ["H 0.00 0.00 0.00", "H 0.01 -3.24 0.00", "H -2.81 -1.62 0.00", "N -0.08 -0.14 -1.00", "N -0.08 -3.15 -1.01", "N -2.68 -1.64 -1.01", "H -2.70 -4.67 0.02", "Ti 0.77 -1.64 -2.06", "Ti -1.81 -0.15 -2.06", "Ti -1.81 -3.13 -2.06", "H 2.49 -1.66 0.02", "H -2.68 1.33 0.02", "N -2.67 -4.63 -1.00"]}}, "as_the_other_functionals_relaxed_it": {"rev-vdW-DF2": {"lattice_longer_by_percent": 0.1, "distance_from_its_H_to_H_ang": 2.07}, "vdW-DF2": {"lattice_longer_by_percent": 2.5, "distance_from_its_S_to_H_ang": 2.98}}, "orbital_levels_from_the_vacuum_eV": {"about": "An empty level within 1.2 eV of the vacuum is left out.", "r²SCAN+rVV10": {"free_adsorbate": {"highest_filled": -6.54}}}, "runs_below": "They are those on the slab with its adsorbate, and any that ran out of memory. The references' had like inputs, and are left out with their warnings. The first steps were stopped after six on purpose, which the DFT code can call a failure.", "run_times": ["relaxations with a learned potential, and not DFT, 2 runs (123 atoms): 2 to 23 s each on one shared H100.", "anneals by molecular dynamics, and relaxations with a learned potential, and not DFT (123 atoms): 44 s on one shared H100.", "search for poses with the learned potential PET-MAD-S 1.6.0 and D3 (123 atoms): 588 s on 16 vCPUs (AMD EPYC).", "r²SCAN+rVV10 first steps from several poses in the DFT code, 3 runs (123 atoms): 352 to 657 s each on 8 vCPUs (AMD EPYC).", "r²SCAN+rVV10 relaxation, 3 runs (123 atoms): 56 to 185 s each on 8 vCPUs (AMD EPYC).", "r²SCAN+rVV10 forces at displaced structures, for vibrations, in the DFT code, 2 runs (123 atoms): 851 to 919 s each on 8 vCPUs (AMD EPYC).", "r²SCAN+rVV10 single point, 5 runs (123 atoms): 281 to 376 s each on 8 vCPUs (AMD EPYC).", "rev-vdW-DF2 relaxation (123 atoms): 92 s on 8 vCPUs (AMD EPYC).", "rev-vdW-DF2 single point (123 atoms): 72 s on 8 vCPUs (AMD EPYC).", "vdW-DF2 relaxation (123 atoms): 274 s on 8 vCPUs (AMD EPYC).", "vdW-DF2 single point (123 atoms): 90 s on 8 vCPUs (AMD EPYC)."]}